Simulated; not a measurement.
{"subject": "A step of wet etching: the Si–Si bond of SiH(OH)–Si on an edge of a ten-atom cage cut from silicon and capped with H, as on a (100) face, attacked in water by HO₂⁻, as an oxidant, with 3 further water molecules", "context": "The cluster is a free molecule that stands for one site of silicon, with no lattice to hold it. The etchant is met in the SC-1 clean. Clusters and etchants are crossed systematically, so this needn't be a workable etch, and one step's rate isn't a film's etch rate.", "cluster_smiles": "O[SiH:1]1[SiH]2[SiH2][SiH]3[SiH2][SiH]([SiH2]2)[SiH2][SiH:2]1[SiH2]3", "etchant_smiles": "[O-:3][OH:4]", "numbered_atoms": "1 is the centre, 2 leaves it, and 3 or an atom like it attacks, and parts from 4. Protons on N, O, S and halogens are free to move, so the names are of the starting forms.", "total_charge": -1, "method": {"search": "A learned potential (OrbMol-v2), with a correction for the solvent that we fitted to DFT, searched at random for the complexes, intermediates and saddles, with protons passing directly or by way of the other molecules. It kept only paths on which the named etchant breaks the named bond, though a water may bind the centre too, and which leave the cluster's other bonds whole. So an attack by another of the molecules, on another bond or on a capping group may be faster. Most of that search ran on a quicker network that we taught to copy the potential, which then refined the lowest. All structures are closed shells, so no path by way of radicals, or of the solid's own electrons and holes, was searched.", "structures_and_vibrations": "B3LYP-D4 in PySCF, in a C-PCM continuum of water with SMD's radii (but at least 2 Å for metals), then converged the lowest candidates, followed each saddle downhill to both its ends by relaxations in short steps, and gave the vibrations, by differences of its forces. Its basis is def2-SVP on H to F, and def2-TZVP on heavier atoms without the main groups' f functions, with diffuse functions on N, chalcogens and halogens. Every structure, vibration and energy here is from DFT or beyond. ", "energies": "Final energies are single points by PySCF, in the def2-TZVPD basis with density fitting, in SMD's continuum of water at 25 °C, with SMD18's radii for Br and I and at least 2 Å for each metal. Elements past Kr have def2's scalar-relativistic core potentials, and there is no other relativity, no spin–orbit coupling and no counterpoise correction. The second continuum is C-PCM, with 1.2 times the van der Waals radii (1.32 Å for H, and at least 2.4 Å for metals) and no surface tensions. The values in a vacuum are on the same structures. There most ions with two or more negative charges don't bind their last electrons, which only the basis holds in. CCSD(T) is a composite estimate of its basis limit in a vacuum, with ωB97M-V's solvation energy added: Hartree–Fock in quadruple zeta, MP2's correlation extrapolated from triple and quadruple zeta (both by PySCF), and Psi4's DLPNO-CCSD(T) less its local MP2 in triple zeta, with its normal cut-offs, but for a tight one on pairs and looser ones on triples. The bases are jun-cc-pV(n+d)Z for H, B to F and Al to Cl, cc-pwCVnZ for the d block, and aug-cc-pwCVnZ less its highest diffuse shell for the heavier p block, with core potentials from Cu on. The d block's outer cores and the heavier p block's d shells are correlated, and other cores are frozen. On 14 small reactions of ours, the local approximation was 0.014 eV (0.6% of their mean size) from canonical CCSD(T) on average, and at most 0.04 eV (3%), and bound every complex a little too weakly.", "charges_and_bond_orders": "Charges, Wiberg's bond orders (both in intrinsic atomic orbitals) and frontier levels are ωB97M-V's in SMD. Atoms are numbered by their lines in that point's own structure, and angles are in degrees.", "free_energies": "A free energy adds to each method's energy the zero-point and thermal terms of a rigid rotor and harmonic oscillator, with Grimme's free-rotor entropy for soft modes, at 1 mol/L. Each state is the lowest arrangement that was found for it, with no symmetry number or entropy of conformers, so values are for one bond. Changes of conformer and of hydrogen bonds, the moves of protons away from an intermediate's centre or within the reactants' and products' complexes, and a metal's uptake of water are all taken to be fast.", "barriers_and_rates": "The barrier is the largest rise in free energy along the path, from the separate reactants, their complex, or any intermediate that is reached before that rise's top. B3LYP-D4, with estimated thermal terms, judges which minima off the path are so reached. But where such a minimum seemed deep enough to raise the barrier, and its way in lay within about 30 kJ/mol of that top, ωB97M-V at 25 °C settles it for all methods. Every method's barrier is along the path that is lowest by ωB97M-V, which needn't be its own lowest. Rates are Eyring's, with no tunnelling or recrossing. The continuum is that of pure water at 25 °C at every temperature, which is a rough stand-in for a hot or concentrated bath, and its own entropy is counted in the energy. Bringing molecules together costs a gas's entropy here, so a barrier from the separate reactants probably grows too fast with temperature, by roughly 15 kJ/mol in 100 K, and these rates give no reliable activation energy."}, "known_errors": "These calculations missed their check against measurements, in every method. On 31 measured rates of molecules in water, ωB97M-V's barriers are 13 kJ/mol (17%) off on average, which is over a hundredfold in rate. It orders 49 of 53 clearly different pairs of molecules' rates rightly, but its differences are about as far off as the measured ones are large. Against 19 etch rates of Si, Ge and their compounds, each taken as one site's barrier, it's 27 kJ/mol (30%) off, and orders only 16 of 21 clear pairs rightly, so it doesn't predict selectivities. Its 22 activation energies are 30 kJ/mol (51%) too low on average. No molecule tested an oxidation, fluoride's attack on Si, or any bond of Si or Ge but Si–O, and nothing tested HfO₂, ZrO₂, a low-k film or any III–V compound but AlN. For Si–Si and Si–H bonds, ωB97M-V's barriers are 4 kJ/mol (5%) off on average against five etch rates of silicon, in baths with no oxidant. In our oxidations by peroxides, ωB97M-V is on average 14 kJ/mol (about 12% of the barrier) above CCSD(T) at 100 highest saddles whose O–O is over 1.7 Å, by up to 49, but on average level with it at 292 shorter ones. So a barrier with a long O–O is probably too high, and its choice between two mechanisms with unlike O–O lengths is unreliable. The products' complex is the lowest oxidised form that was found, which may lie further steps beyond the last saddle. In our own tests, three new searches in place of the one, with an earlier and less thorough way of following them up, moved 102 barriers by 4 kJ/mol (6%) on average, 13 of them by over 10, and by at most 26. Converging and vibrating the structures again in a triple-zeta basis on every atom moved 21 smaller cases' barriers by 1.2 kJ/mol (1.4%) on average, and by at most 4. The forces leave out the grid's response. Adding it, on a finer grid, moved 34 structures' free energies by 0.3 kJ/mol on average (0.4% of a typical barrier), and by at most 3.", "separate_reactants": {"about": "The zero of every level is the cluster alone at 1 mol/L, and the etchant together with its waters at 1 mol/L, each in the continuum. The etchant's waters are arranged as in a further search, for forms with fewer hydrogen bonds, whose softer vibrations lower the free energy. ", "cluster": {"centre": "Si2", "centre's_charge": 0.74, "centre's_neighbours": [{"atoms": "Si2–Si10", "group": "SiH(Si)(Si), which leaves", "length_ang": 2.351, "bond_order": 0.94, "charge": -0.02}, {"atoms": "Si2–O1", "group": "OH", "length_ang": 1.675, "bond_order": 0.75, "charge": -0.9, "hydrogen_bonds_accepted": 0, "angle_from_the_leaving_atom": 111}, {"atoms": "Si2–Si3", "group": "SiH(Si)(Si)", "length_ang": 2.344, "bond_order": 0.97, "charge": 0.01, "angle_from_the_leaving_atom": 110}, {"atoms": "Si2–H13", "group": "H", "length_ang": 1.492, "bond_order": 0.9, "charge": -0.15, "angle_from_the_leaving_atom": 109}], "highest_filled_eV": -9.195, "lowest_empty_eV": 0.374}, "etchant_with_its_waters": {"molecules": "HO₂⁻ + 3 H₂O", "highest_filled_eV": -8.871, "imaginary_modes_counted_as_real_per_cm": ["54i"]}}, "mechanism": "oxidation in several steps", "lowest_path_found": [{"point": "the reactants' complex", "molecules": "Si₁₀H₁₅O⁻ + H₂O₂ + 3 H₂O", "free_energy_at_25_C_kJ_per_mol": {"ωB97M-V": -2.3, "PBE0-D3(BJ)": -7.7, "r²SCAN-D4": -9.6, "LC-ωPBE-D3(BJ)": -0.2, "ωB97M-V in C-PCM": -3.5}, "energy_without_thermal_terms_by_ωB97M-V_kJ_per_mol": -78.8, "centre": "Si2", "centre's_charge": 0.77, "centre's_neighbours": [{"atoms": "Si2–Si10", "group": "SiH(Si)(Si), which leaves", "length_ang": 2.362, "bond_order": 0.92, "charge": -0.03}, {"atoms": "Si2–O1", "group": "O", "length_ang": 1.618, "bond_order": 0.9, "charge": -1.0, "hydrogen_bonds_accepted": 3, "angle_from_the_leaving_atom": 111}, {"atoms": "Si2–Si3", "group": "SiH(Si)(Si)", "length_ang": 2.366, "bond_order": 0.91, "charge": -0.04, "angle_from_the_leaving_atom": 107}, {"atoms": "Si2–H18", "group": "H", "length_ang": 1.501, "bond_order": 0.88, "charge": -0.17, "angle_from_the_leaving_atom": 107}], "imaginary_modes_counted_as_real_per_cm": ["33i"]}, {"point": "saddle 1", "what": "Between the two ends of its descents, Si2–O12 forms.", "unstable_mode_per_cm": "130i", "that_mode_mostly_changes": ["Si2–O12"], "free_energy_at_25_C_kJ_per_mol": {"ωB97M-V": 36.1, "PBE0-D3(BJ)": 37.2, "r²SCAN-D4": 29.8, "LC-ωPBE-D3(BJ)": 44.2, "ωB97M-V in C-PCM": 32.8}, "energy_without_thermal_terms_by_ωB97M-V_kJ_per_mol": -42.4, "centre": "Si2", "centre's_charge": 0.8, "centre's_neighbours": [{"atoms": "Si2–Si10", "group": "SiH(Si)(Si), which leaves", "length_ang": 2.352, "bond_order": 0.93, "charge": -0.01}, {"atoms": "Si2–O1", "group": "OH", "length_ang": 1.674, "bond_order": 0.74, "charge": -0.91, "hydrogen_bonds_accepted": 1, "angle_from_the_leaving_atom": 123}, {"atoms": "Si2–Si3", "group": "SiH(Si)(Si)", "length_ang": 2.401, "bond_order": 0.85, "charge": -0.06, "angle_from_the_leaving_atom": 104}, {"atoms": "Si2–O12", "group": "O(O)", "length_ang": 2.399, "bond_order": 0.16, "charge": -0.54, "hydrogen_bonds_accepted": 2, "angle_from_the_leaving_atom": 78}, {"atoms": "Si2–H18", "group": "H", "length_ang": 1.484, "bond_order": 0.9, "charge": -0.15, "angle_from_the_leaving_atom": 115}]}, {"point": "intermediate 1", "what": "an adduct", "molecules": "Si₁₀H₁₇O₃⁻ + 3 H₂O", "free_energy_at_25_C_kJ_per_mol": {"ωB97M-V": 8.1, "PBE0-D3(BJ)": 18.2, "r²SCAN-D4": 11.3, "LC-ωPBE-D3(BJ)": 18.6, "ωB97M-V in C-PCM": 2.3}, "energy_without_thermal_terms_by_ωB97M-V_kJ_per_mol": -72.1, "centre": "Si2", "centre's_charge": 0.79, "centre's_neighbours": [{"atoms": "Si2–Si10", "group": "SiH(Si)(Si), which leaves", "length_ang": 2.384, "bond_order": 0.88, "charge": -0.03}, {"atoms": "Si2–O1", "group": "OH", "length_ang": 1.808, "bond_order": 0.52, "charge": -0.9, "hydrogen_bonds_accepted": 1, "angle_from_the_leaving_atom": 95}, {"atoms": "Si2–Si3", "group": "SiH(Si)(Si)", "length_ang": 2.365, "bond_order": 0.92, "charge": -0.0, "angle_from_the_leaving_atom": 110}, {"atoms": "Si2–O13", "group": "O(O)", "length_ang": 1.904, "bond_order": 0.43, "charge": -0.54, "hydrogen_bonds_accepted": 1, "angle_from_the_leaving_atom": 82}, {"atoms": "Si2–H18", "group": "H", "length_ang": 1.488, "bond_order": 0.89, "charge": -0.17, "angle_from_the_leaving_atom": 129}]}, {"point": "saddle 2", "what": "Between the two ends of its descents, Si10–O12 forms, Si2–Si10 breaks, O12–O13 breaks and H17 moves from O1 to O13.", "unstable_mode_per_cm": "251i", "that_mode_mostly_changes": ["O12–O13", "Si10–O12"], "free_energy_at_25_C_kJ_per_mol": {"ωB97M-V": 19.8, "PBE0-D3(BJ)": 17.6, "r²SCAN-D4": -6.5, "LC-ωPBE-D3(BJ)": 47.6, "ωB97M-V in C-PCM": 10.0}, "energy_without_thermal_terms_by_ωB97M-V_kJ_per_mol": -54.7, "centre": "Si2", "centre's_charge": 0.96, "centre's_neighbours": [{"atoms": "Si2–Si10", "group": "SiH(Si)(Si), which leaves", "length_ang": 2.52, "bond_order": 0.64, "charge": -0.04}, {"atoms": "Si2–O1", "group": "OH", "length_ang": 1.741, "bond_order": 0.58, "charge": -0.9, "hydrogen_bonds_accepted": 1, "angle_from_the_leaving_atom": 158}, {"atoms": "Si2–Si3", "group": "SiH(Si)(Si)", "length_ang": 2.358, "bond_order": 0.89, "charge": -0.04, "angle_from_the_leaving_atom": 99}, {"atoms": "Si2–O12", "group": "O(O)", "length_ang": 1.742, "bond_order": 0.61, "charge": -0.58, "hydrogen_bonds_accepted": 0, "angle_from_the_leaving_atom": 70}, {"atoms": "Si2–H18", "group": "H", "length_ang": 1.507, "bond_order": 0.82, "charge": -0.21, "angle_from_the_leaving_atom": 88}], "other_changing_bonds": [{"atoms": "Si10–O12", "length_ang": 2.541, "bond_order": 0.13}, {"atoms": "O12–O13", "length_ang": 1.575, "bond_order": 0.85}]}, {"point": "the products' complex", "molecules": "Si₁₀H₁₅O₂⁻ + 4 H₂O", "free_energy_at_25_C_kJ_per_mol": {"ωB97M-V": -500.5, "PBE0-D3(BJ)": -477.2, "r²SCAN-D4": -494.9, "LC-ωPBE-D3(BJ)": -483.3, "ωB97M-V in C-PCM": -505.2}, "energy_without_thermal_terms_by_ωB97M-V_kJ_per_mol": -579.4, "centre": "Si2", "centre's_charge": 1.25, "centre's_neighbours": [{"atoms": "Si2–Si10", "group": "SiH(O)(Si)(Si), which leaves", "length_ang": 3.198, "bond_order": 0, "charge": 0.71}, {"atoms": "Si2–O1", "group": "O", "length_ang": 1.597, "bond_order": 0.94, "charge": -1.03, "hydrogen_bonds_accepted": 3}, {"atoms": "Si2–Si3", "group": "SiH(Si)(Si)", "length_ang": 2.361, "bond_order": 0.87, "charge": -0.08}, {"atoms": "Si2–O13", "group": "O(Si)", "length_ang": 1.661, "bond_order": 0.68, "charge": -1.01, "hydrogen_bonds_accepted": 0}, {"atoms": "Si2–H18", "group": "H", "length_ang": 1.495, "bond_order": 0.84, "charge": -0.22}]}], "barrier": {"at_25_C_kJ_per_mol": {"ωB97M-V": 38.4, "PBE0-D3(BJ)": 44.9, "r²SCAN-D4": 39.4, "LC-ωPBE-D3(BJ)": 47.8, "ωB97M-V in C-PCM": 36.3}, "range_over_the_methods_kJ_per_mol": 11.5, "that_range_as_percent_of_ωB97M-V's_barrier": 30, "by_ωB97M-V_it_runs": "from the reactants' complex to saddle 1", "its_parts_by_ωB97M-V_kJ_per_mol": {"energy_in_a_vacuum": 23.7, "the_continuum": 12.6, "zero_point_energy": -2.0, "thermal_enthalpy": -2.6, "minus_T_times_entropy": 6.6}, "the_same_rise_by_the_structures'_B3LYP-D4_kJ_per_mol": 48.6}, "rates": [{"celsius": 25, "barrier_by_ωB97M-V_kJ_per_mol": 38.4, "log10_of_the_rate_per_second_with_1_mol_per_L_of_etchant": {"ωB97M-V": 6.1, "PBE0-D3(BJ)": 4.9, "r²SCAN-D4": 5.9, "LC-ωPBE-D3(BJ)": 4.4, "ωB97M-V in C-PCM": 6.4}, "log10_of_the_dilute_rate_constant_from_the_separate_reactants_by_ωB97M-V_L_per_mol_s": 6.5}, {"celsius": 80, "barrier_by_ωB97M-V_kJ_per_mol": 48.6, "log10_of_the_rate_per_second_with_1_mol_per_L_of_etchant": {"ωB97M-V": 5.7, "PBE0-D3(BJ)": 5.5, "r²SCAN-D4": 6.6, "LC-ωPBE-D3(BJ)": 4.1, "ωB97M-V in C-PCM": 6.2}}], "net_reaction": {"about": "That bond's reaction with the neutral reagent, between separate molecules in the continuum with no explicit water, each at 1 mol/L but for water, which is pure. The path's own products may differ from these, as by taking up water. Against eight measured equilibria, ωB97M-V's net reactions are 28 kJ/mol (109%) too favourable for the four in which HF replaces a borate's OH, and 6 (47%) off on average for the rest.", "smiles": "OO + O[SiH]1[SiH]2[SiH2][SiH]3[SiH2][SiH]([SiH2]2)[SiH2][SiH]1[SiH2]3 >> O + O[SiH]1O[SiH]2[SiH2][SiH]3[SiH2][SiH]([SiH2]2)[SiH2][SiH]1[SiH2]3", "free_energy_at_25_C_kJ_per_mol": {"ωB97M-V": -499.3, "PBE0-D3(BJ)": -472.2, "r²SCAN-D4": -487.7, "LC-ωPBE-D3(BJ)": -487.4, "CCSD(T)": -504.1, "ωB97M-V in C-PCM": -501.4}, "energy_without_thermal_terms_by_ωB97M-V_kJ_per_mol": -515.8}, "other_saddles_or_held_points": {"about": "These are the structures' own B3LYP-D4 energies, with no thermal terms, above the reactants' complex. None is on the paths above.", "list": [{"between": ["the reactants' complex", "an intermediate with the bond whole"], "is_a_saddle": true, "energy_kJ_per_mol": 52.0, "changing_bonds_ang": ["Si–O 2.56"]}, {"between": ["the products' complex", "an intermediate with the bond whole"], "is_a_saddle": true, "energy_kJ_per_mol": 69.4, "changing_bonds_ang": ["Si–Si 2.44", "Si–O 2.57", "O–O 1.66"]}]}, "starts_in_the_search": 9334, "series": ["A bond on an edge of a ten-atom cage cut from silicon and capped with H, as on a (100) face, in which what changes is the centre's groups", "SiH(OH)–Si on an edge of a ten-atom cage cut from silicon and capped with H, as on a (100) face with each etchant"], "structures_ang": {"the separate cluster": ["O -1.976 -3.058 0.695", "Si -0.884 -2.355 -0.363", "Si 1.015 -1.841 0.912", "Si 2.613 -0.806 -0.463", "Si 1.733 1.164 -1.385", "Si 1.101 2.618 0.346", "Si -0.516 1.591 1.704", "Si 0.389 -0.368 2.629", "Si -2.395 1.059 0.401", "Si -1.772 -0.402 -1.326", "Si -0.151 0.630 -2.676", "H -2.850 -3.300 0.350", "H -0.534 -3.320 -1.445", "H 1.585 -3.091 1.494", "H 3.022 -1.736 -1.552", "H 3.824 -0.490 0.345", "H 2.763 1.818 -2.243", "H 0.550 3.876 -0.231", "H 2.293 2.974 1.164", "H -0.912 2.523 2.800", "H 1.577 -0.027 3.460", "H -0.615 -1.022 3.514", "H -2.979 2.306 -0.166", "H -3.434 0.418 1.254", "H -2.968 -0.747 -2.151", "H -0.719 1.867 -3.280", "H 0.240 -0.282 -3.787"], "the reactants' complex": ["O 2.064 -1.034 1.074", "Si 1.260 0.370 1.130", "Si 0.816 1.309 -0.995", "Si -0.284 3.371 -0.745", "Si -2.345 3.083 0.341", "Si -3.699 1.608 -0.883", "Si -2.591 -0.444 -1.152", "Si -0.594 -0.027 -2.311", "Si -2.140 -1.368 0.958", "Si -0.818 0.105 2.220", "Si -1.959 2.143 2.453", "O 4.432 -0.443 -1.000", "O 4.475 -1.251 0.198", "O 1.781 -2.785 3.072", "O 2.996 -2.121 -2.569", "O 1.418 -3.003 -0.551", "H 3.535 -1.135 0.579", "H 2.018 1.428 1.877", "H 2.080 1.556 -1.753", "H -0.512 3.998 -2.079", "H 0.554 4.315 0.048", "H -3.035 4.399 0.483", "H -4.991 1.407 -0.167", "H -4.011 2.188 -2.220", "H -3.455 -1.373 -1.939", "H -0.921 0.683 -3.582", "H 0.060 -1.311 -2.683", "H -3.428 -1.663 1.649", "H -1.425 -2.665 0.783", "H -0.623 -0.483 3.580", "H -3.258 1.937 3.155", "H -1.151 3.084 3.281", "H 1.081 -3.380 2.768", "H 1.883 -2.122 2.332", "H 2.454 -1.630 -3.205", "H 3.936 -1.027 -1.637", "H 2.349 -2.469 -1.900", "H 1.589 -2.241 0.082", "H 0.460 -3.011 -0.691"], "saddle 1": ["O -2.446 1.178 -0.751", "Si -1.381 -0.110 -0.835", "Si -1.811 -1.067 1.324", "Si -1.119 0.319 3.086", "Si 1.206 0.607 2.980", "Si 2.281 -1.471 3.161", "Si 1.526 -2.905 1.464", "Si -0.795 -3.155 1.663", "Si 1.968 -1.937 -0.626", "Si 0.954 0.172 -0.858", "Si 1.734 1.529 0.891", "O -1.032 0.814 -3.021", "O -2.378 1.083 -3.523", "O -0.138 -1.295 -4.334", "O -0.112 3.233 -2.937", "O -1.405 3.649 -0.611", "H -2.059 2.092 -0.657", "H -1.899 -1.197 -1.703", "H -3.286 -1.271 1.493", "H -1.768 1.658 2.981", "H -1.489 -0.239 4.419", "H 1.683 1.512 4.068", "H 3.756 -1.285 3.059", "H 1.998 -2.078 4.492", "H 2.223 -4.221 1.570", "H -1.126 -3.728 3.000", "H -1.264 -4.136 0.641", "H 3.440 -1.791 -0.811", "H 1.478 -2.846 -1.703", "H 1.478 0.750 -2.128", "H 1.151 2.898 0.791", "H 3.213 1.678 0.767", "H -2.840 1.286 -2.682", "H -0.492 -0.497 -3.833", "H -0.069 -1.992 -3.665", "H 0.853 3.194 -2.857", "H -0.414 2.260 -2.993", "H -0.854 3.590 -1.438", "H -0.766 3.720 0.114"], "intermediate 1": ["O 1.658 -2.081 0.345", "Si 1.003 -0.547 1.043", "Si 2.228 0.978 -0.285", "Si 1.098 3.035 -0.334", "Si -1.076 2.783 -1.182", "Si -0.899 2.005 -3.389", "Si 0.200 -0.068 -3.391", "Si 2.357 0.231 -2.508", "Si -1.023 -1.582 -2.074", "Si -1.187 -0.809 0.139", "Si -2.353 1.221 0.020", "O 1.092 1.510 2.918", "O 0.158 0.874 1.988", "O -1.533 -0.211 3.777", "O -1.004 -2.977 3.848", "O 0.388 -4.073 1.648", "H 1.580 -2.232 -0.608", "H 1.533 -1.007 2.355", "H 3.630 1.208 0.185", "H 1.031 3.641 1.030", "H 1.813 4.028 -1.188", "H -1.764 4.109 -1.191", "H -0.138 2.979 -4.222", "H -2.254 1.863 -3.994", "H 0.295 -0.582 -4.790", "H 3.098 1.199 -3.366", "H 3.091 -1.067 -2.580", "H -0.339 -2.908 -2.114", "H -2.372 -1.770 -2.681", "H -2.009 -1.805 0.891", "H -3.641 1.051 -0.719", "H -2.705 1.757 1.364", "H 1.138 2.417 2.564", "H -0.946 0.228 3.103", "H -2.435 -0.046 3.465", "H -1.156 -2.012 3.740", "H -0.513 -3.271 3.049", "H 0.904 -3.386 1.146", "H 1.054 -4.682 1.999"], "saddle 2": ["O 2.885 1.230 0.194", "Si 1.521 0.148 0.174", "Si 0.210 1.017 1.931", "Si -0.324 -0.555 3.590", "Si -1.676 -2.256 2.715", "Si -3.683 -1.274 2.000", "Si -3.243 0.278 0.295", "Si -1.796 1.931 1.121", "Si -2.209 -0.882 -1.460", "Si -0.091 -1.566 -0.730", "Si -0.533 -3.206 0.902", "O 0.950 0.656 -1.392", "O 1.483 2.035 -1.934", "O -0.868 2.743 -3.176", "O 4.892 0.238 -1.340", "O 3.456 1.044 -3.531", "H 2.700 2.028 -0.334", "H 2.381 -0.995 0.646", "H 0.922 2.133 2.634", "H -1.030 0.119 4.719", "H 0.924 -1.146 4.154", "H -1.967 -3.273 3.770", "H -4.356 -0.610 3.154", "H -4.616 -2.322 1.493", "H -4.528 0.904 -0.141", "H -2.494 2.679 2.208", "H -1.509 2.919 0.041", "H -2.109 0.023 -2.644", "H -3.107 -2.002 -1.873", "H 0.521 -2.337 -1.865", "H 0.734 -3.798 1.427", "H -1.334 -4.348 0.367", "H 2.164 1.701 -2.579", "H -0.012 2.494 -2.749", "H -1.414 1.947 -3.097", "H 4.229 0.604 -0.697", "H 5.709 0.735 -1.177", "H 4.045 0.712 -2.807", "H 3.173 0.250 -4.009"], "the products' complex": ["O -0.261 0.423 2.361", "Si -1.402 0.285 1.253", "Si -1.326 -1.798 0.143", "Si -2.716 -1.812 -1.752", "Si -1.882 -0.555 -3.556", "Si 0.302 -1.245 -4.063", "Si 1.668 -0.965 -2.175", "Si 0.857 -2.378 -0.490", "Si 1.650 1.291 -1.528", "Si -0.519 2.146 -1.192", "Si -1.814 1.748 -3.110", "O 1.247 -1.395 3.527", "O -1.303 1.457 0.081", "O -0.615 1.226 4.912", "O 1.613 2.288 2.448", "O 2.377 0.871 4.767", "H 1.812 -1.798 2.852", "H -2.774 0.468 1.819", "H -1.824 -2.868 1.061", "H -4.066 -1.295 -1.386", "H -2.903 -3.210 -2.237", "H -2.761 -0.796 -4.739", "H 0.829 -0.447 -5.206", "H 0.309 -2.679 -4.470", "H 3.069 -1.355 -2.511", "H 0.890 -3.775 -1.011", "H 1.769 -2.327 0.687", "H 2.504 1.479 -0.321", "H 2.253 2.096 -2.631", "H -0.407 3.609 -0.932", "H -1.216 2.447 -4.283", "H -3.193 2.278 -2.914", "H 2.239 1.463 3.994", "H -0.583 0.940 3.960", "H 0.326 1.207 5.163", "H 0.892 1.599 2.338", "H 2.092 -0.004 4.418", "H 2.214 2.141 1.703", "H 0.654 -0.761 3.021"]}, "run_times": ["search by a learned potential (OrbMol-v2) plus a model of solvation (39 atoms): 1,033 s on 32 vCPUs (AMD EPYC).", "convergence of saddles, with the descents to their ends, by B3LYP-D4 in C-PCM water, in PySCF, 4 runs (39 atoms): 1,917 to 2,864 s each on 32 vCPUs (AMD EPYC, Intel Xeon).", "relaxation of the lowest candidates by B3LYP-D4 in C-PCM water, in PySCF, 3 runs (39 atoms): 1,439 to 1,553 s each on 32 vCPUs (AMD EPYC, Intel Xeon).", "vibrations by B3LYP-D4 in C-PCM water, in PySCF, 12 runs (27 to 39 atoms): 805 to 2,090 s each on 32 vCPUs (AMD EPYC, Intel Xeon).", "search by a learned potential (OrbMol-v2) plus a model of solvation, 3 runs (12 to 28 atoms): 56 to 329 s each on 16 vCPUs (AMD EPYC).", "relaxation of the lowest candidates by B3LYP-D4 in C-PCM water, in PySCF, 2 runs (27 to 28 atoms): 231 to 322 s each on 16 vCPUs (AMD EPYC).", "relaxation of the lowest candidates by B3LYP-D4 in C-PCM water, in PySCF, 3 runs (3 to 12 atoms): 17 to 139 s each on 4 vCPUs (AMD EPYC).", "vibrations by B3LYP-D4 in C-PCM water, in PySCF, 3 runs (3 to 12 atoms): 7 to 170 s each on 4 vCPUs (AMD EPYC).", "search by a learned potential (OrbMol-v2) plus a model of solvation, 2 runs (3 to 4 atoms): 10 to 60 s each on 4 vCPUs (AMD EPYC).", "def2-TZVPD single points in PySCF, in four functionals in SMD water, and in ωB97M-V also in C-PCM and a vacuum, 5 runs (39 atoms): 749 to 1,672 s each on 16 vCPUs (AMD EPYC, Intel Xeon).", "def2-TZVPD single points in PySCF, in four functionals in SMD water, and in ωB97M-V also in C-PCM and a vacuum, 2 runs (27 to 28 atoms): 626 to 688 s each on 8 vCPUs (AMD EPYC).", "def2-TZVPD single points in PySCF, in four functionals in SMD water, and in ωB97M-V also in C-PCM and a vacuum, 3 runs (3 to 12 atoms): 18 to 158 s each on 4 vCPUs (AMD EPYC, Intel Xeon)."]}